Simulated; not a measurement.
{"formula": "RbKSeO3", "space_group": "P-3m1", "property": "relaxed structure and formation energy", "method": {"name": "r²SCAN", "program": "dft", "known_error": "On oxides and halides in our tests, it missed measured formation enthalpies by 0.07 eV per atom and volumes by 1% on average. Its competing phases and elements may have used any of our builds. Put on one zero, their energies agreed within 0.13 meV per atom in nine of ten, but about one magnetic run in fifty ended in another state."}, "notes": ["The hull is built from a list of measured and predicted phases of these elements, in the same method. Most of those were relaxed by a learned potential and then loosely by DFT, which in a few left the potential's cell as it was.", "A label such as K1 counts that element's sites, in the structure's order.", "The formation energy is relative to bcc Rb, bcc K, trigonal Se and O₂ molecules.", "Our list of phases has no other structure of this formula, so none was compared.", "The gap in r²SCAN is typically 20 to 30% too narrow, by our tests."], "structure": {"cell": {"a": 6.185, "c": 7.173}, "sites": [["Rb", "2d", "1/3", "2/3", 0.1508], ["K", "1a", 0, 0, 0], ["K", "1b", 0, 0, 0.5], ["Se", "2d", "1/3", "2/3", 0.6653], ["O", "6i", 0.1902, 0.8098, 0.7661]], "relaxed_in": "r²SCAN", "before_relaxation": {"source": "a calculated one from the Open Quantum Materials Database", "space_group": "P-3", "cell": {"a": 6.203, "c": 7.002}, "sites": [["Rb", "2d", "1/3", "2/3", 0.1511], ["K", "1a", 0, 0, 0], ["K", "1b", 0, 0, 0.5], ["Se", "2d", "1/3", "2/3", 0.6575], ["O", "6g", 0.1536, 0.3798, 0.7615]]}}, "values": {"formation_energy_eV_per_atom": -1.608, "energy_above_hull_meV_per_atom": 0, "cohesive_energy_eV_per_atom": 3.72, "band_gap_eV": 4.75, "gap_is_direct": false, "least_direct_gap_eV": 4.99, "density_g_per_cm3": 3.51, "volume_Å3_per_atom": 19.81, "magnetic_order": "none", "dimensions_of_bonding": 3, "is_polar": false, "nearest_neighbours_Å": {"Se–O": 1.7, "K–O": 2.64, "Rb–O": 3.16}, "neighbours": {"Rb": "9 O at 3.16 Å and 2 Se at 3.48 and 3.69 Å [3 more Se at 3.81 Å]", "K1": "6 O at 2.64 Å [KO₆ octahedron, angles 84 to 96°]", "K2": "6 O at 2.79 Å [KO₆ octahedron, angles 78 to 102°]", "Se": "3 O at 1.70 Å and 2 Rb at 3.48 and 3.69 Å", "O": "1 Se at 1.70 Å, 2 K at 2.64 and 2.79 Å and 3 Rb at 3.16 Å"}, "shortest_distances_of_other_pairs_Å": {"K–K": 3.59, "Rb–K": 3.73}, "lowest_mixture_of_other_formulas": [{"formula": "Rb3K(SeO3)2", "space_group": "P-3m1", "share_of_atoms": 0.667, "formation_energy_eV_per_atom": -1.599, "structure_is_from": "OQMD"}, {"formula": "K2SeO3", "space_group": "P-3", "share_of_atoms": 0.333, "formation_energy_eV_per_atom": -1.605, "structure_is_by_analogy": true}], "energy_above_that_mixture_meV_per_atom": -7}, "notes_on_the_results": {"notes": ["DFT reaches this structure both by itself and after a learned potential has taken the relaxation's first steps. No distortion of lower symmetry was looked for, except any that an order of spins or orbitals brings, so the crystal may be unstable against one.", "The crystal's relaxation began in space group P-3 with 12 atoms in the primitive cell, and ended within 0.03 Å of the higher symmetry of space group P-3m1.", "The relaxed crystal is itself among the listed phases, one from OQMD.", "No moments survive from a start with parallel spins.", "The band gap is indirect, from A to K. The least direct gap lies at a point near k = (0.32, 0.32, 0). Here k is in the reciprocal axes of the conventional cell."]}, "run_times": {"relaxation_and_ground_state": ["The learned potential PET-MAD, first guess at the structure, which DFT may not use (12 atoms): 20 s on 4 vCPUs (Intel Xeon).", "r²SCAN single point, 2 runs (12 atoms, 4×4×4 k-mesh, spin-polarised): 15 s each on 4 vCPUs (Intel Xeon).", "r²SCAN relaxation, 2 runs (12 atoms): 8 s (4×4×4 k-mesh, 7 steps) and 12 s (180 k-points, 2 steps) on 16 vCPUs (Intel Xeon).", "r²SCAN relaxation (12 atoms, 36 k-points, 6 steps): 13 s on 4 vCPUs (Intel Xeon).", "r²SCAN single point with band energies (12 atoms, 4×4×4 k-mesh, bands at 76 k-points): 11 s on 16 vCPUs (Intel Xeon).", "r²SCAN single point with band energies, 2 runs (12 atoms, 4×4×4 k-mesh): 12 s (bands at 21 k-points) and 15 s (bands at 47 k-points) on 4 vCPUs (Intel Xeon).", "Together these used 14 vCPU-minutes."]}}